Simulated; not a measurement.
{"formula": "KNaBa2(BO3)2", "space_group": "C2/m", "property": "orbital make-up of the electronic states", "method": {"name": "r²SCAN, with Löwdin's projections of the states", "program": "our DFT code", "known_error": "In our tests on 61 crystals, our DFT code and VASP agreed within 0.05 eV on a centre and 1 point on a share nine times in ten, but another choice of orbitals often changes a share by 10 to 60% of itself, and typically moves a centre by 0.1 eV, or by 0.3 for an early metal's d and 0.7 for a metal's p."}, "notes": ["Our DFT code projects the states on free atoms' orbitals, made orthogonal by Löwdin's method, and our own script averages over energy, so counts and shares are approximate.", "A shell's centre is the mean energy of the middle 80% of its filled states, over all its element's atoms, and its marks are the means around their 10% and 90% points. Its count includes its share of the bonds, so a formally empty shell has one too.", "What a shell has below the lowest energy that is counted, as in the 2s bands of N, O and F, is left out, so its count can be short.", "Energies are from the valence-band top, and states are counted down to −12 eV, or −17 for K 3p and Ba 5p. A shell may have gaps between its marks, so its centre is a mean and needn't be a level. Weight in a distant band can pull a mark far out, and the centre too.", "The shares of the highest filled and the lowest empty state are means over any states that are degenerate with them. Those within 0.3 eV can differ, since a flatter band nearby can outweigh that state.", "The empty d shell of Ba is projected on for the shares, and not for the counts.", "The d shell of Ba is wide enough to take in part of the neighbours' states, so its weight in the filled states can be too high.", "These states are calculated without spin–orbit coupling, which would split Ba 5p.", "The remaining notes are on the crystal's structure and ground state.", "The gap in r²SCAN is typically 20 to 30% too narrow, by our tests."], "caution": "Some of these results are doubtful; see the notes after them.", "values": {"filled_shells": {"K 3p": {"electrons_per_atom": 5.9, "centre_eV": -12.15, "lower_mark_eV": -12.3, "upper_mark_eV": -11.7}, "Ba 5p": {"electrons_per_atom": 5.9, "centre_eV": -10.87, "lower_mark_eV": -11.1, "upper_mark_eV": -10.1}, "B 2p": {"electrons_per_atom": 1.1, "centre_eV": -3.82, "lower_mark_eV": -5.0, "upper_mark_eV": -3.4}, "O 2p": {"electrons_per_atom": 5.1, "centre_eV": -2.2, "lower_mark_eV": -4.8, "upper_mark_eV": -0.5}}, "shares_within_0.3_eV_of_the_valence_band_top_percent": {"O 2p": 94, "Ba 5d": 4, "the rest": 2}, "shares_within_0.3_eV_of_the_conduction_band_bottom_percent": {"Ba 5d": 41, "O 2p": 4, "B 2p": 4, "the rest": 51}, "shares_of_the_highest_filled_state_percent": {"O 2p": 98, "Ba 5d": 1, "the rest": 2}, "shares_of_the_lowest_empty_state_percent": {"Ba 5d": 37, "B 2p": 3, "O 2p": 3, "the rest": 57}}, "structure": {"cell": {"a": 9.714, "b": 5.589, "c": 6.526, "beta": 100.76}, "sites": [["K", "2a", 0, 0, 0], ["Na", "2c", 0, 0, 0.5], ["Ba", "4i", 0.3296, 0, 0.2683], ["B", "4i", 0.3384, 0, 0.7338], ["O", "4i", 0.222, 0, 0.8279], ["O", "8j", 0.1032, 0.2877, 0.3187]], "relaxed_in": "r²SCAN", "starting_structure": "a calculated one from the Open Quantum Materials Database"}, "ground_state": {"method": "r²SCAN", "program": "our DFT code", "energy_above_hull_meV_per_atom": 0, "magnetic_order": "none"}, "notes_on_the_results": {"notes": ["The highest energy at which K 3p holds most of the states is −12.02 eV, and the next band begins 0.75 eV above that. The highest energy at which Ba 5p holds most of the states is −10.57 eV, and the next band begins 4.95 eV above that.", "The rest of the states lies in shells that aren't named, such as most elements' outer s, or in no orbital, as between the atoms. At the conduction-band bottom it is so large that the named shells are a poor description. Most metals' empty p shells aren't projected on, so their neighbours' counts and shares take in part of that weight."]}, "run_times": {"this_property": ["Our DFT code, r²SCAN single point with density of states, 2 runs (12 atoms, 144 k-points, 1,296-point k-mesh for the density of states): 29 to 40 s each on 16 vCPUs (Intel Xeon).", "Of these, the runs added for the analysis of the shells (methods run: r²SCAN) used 11 vCPU-minutes.", "Of these, the runs added for the analysis of the band edges (methods run: r²SCAN) used 7.7 vCPU-minutes.", "A calculation may also rest on runs that weren't added for it."]}}